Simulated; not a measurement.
{"formula": "Ba3Ag2", "space_group": "I4/mmm", "property": "Bader charges", "method": {"name": "r²SCAN+rVV10, with Bader's analysis of the density", "program": "our DFT code", "known_error": "In our tests on over 100 crystals, our DFT code's and VASP's mean charges of an element differed by 0.01 e in the median, and by about 0.3 e at most, in perchlorates, where our DFT code's match a calculation with all the electrons."}, "notes": ["Sites are numbered by element in the order of the structure's list, and are given only where an element's atoms differ by 0.05 e or more.", "A Bader charge is not an oxidation state: in a salt it's usually smaller, and in an alloy it also counts how the atoms share the space.", "Our own script averages the atoms' charges, and gives any maximum of the density on a bond between two like atoms of a non-metal or metalloid to those atoms.", "Electrons between the atoms, as in an electride, count as an atom's unless the density has a maximum there."], "values": {"mean_charges_e": {"Ba": 0.88, "Ag": -1.32}, "charges_of_unlike_sites_e": {"Ba1": 1.13, "Ba2": 0.75}, "mean_basin_volumes_Å3": {"Ba": 37.4, "Ag": 40.4}}, "structure": {"cell": {"a": 4.081, "c": 23.189}, "sites": [["Ba", "2a", 0, 0, 0], ["Ba", "4e", 0, 0, 0.1701], ["Ag", "4e", 0, 0, 0.412]], "relaxed_in": "r²SCAN+rVV10", "starting_structure": "a calculated one from the Alexandria database"}, "ground_state": {"method": "r²SCAN+rVV10", "program": "our DFT code", "energy_above_hull_meV_per_atom": 16, "magnetic_order": "none"}, "notes_on_the_results": {"notes": ["The remaining notes are on the crystal's structure and ground state.", "Another structure of this formula, one from the Materials Project in space group R-3, lies 10 meV per atom below the crystal."]}, "run_times": {"this_property": ["Our DFT code, r²SCAN+rVV10 single point with Bader charges (5 atoms, 576 k-points): 18 s on 4 vCPUs (AMD EPYC)."]}}